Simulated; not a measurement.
{"formula": "Na2NiIO6", "space_group": "C2/m", "property": "electric field gradients and quadrupole couplings", "method": {"name": "r²SCAN", "program": "our DFT code", "known_error": "In our tests on 74 crystals, none a known magnet or with a U, 83 quadrupole couplings lay typically 10% from the measured ones, but small ones can be far off, and in four salts with nearly degenerate d orbitals Fe's Mössbauer splittings were mostly 1.6 to 3 times too large."}, "notes": ["The gradients are for atoms at rest. Vzz is the tensor's principal value of largest size. A coupling is the size of eQVzz/h, for the isotope's tabulated quadrupole moment Q (Stone, IAEA, INDC(NDS)-0833, 2021). A site's number counts its element's sites in the structure's order.", "Spin–orbit coupling is left out, which can move the gradients at and beside I. In our tests it moved some heavy elements' by next to nothing, and Bi's in Bi₂Se₃ by over half.", "The gradient at Ni is less sure than the known error says. In our repeats of gradients over 0.3 × 10²¹ V/m² that passed our other checks, our DFT code's and VASP's sizes differed by over a quarter at 17 of 48 sites of Ni and 12 of 44 of Ir, against 4% of all others.", "The gradients are those of the magnetic state, whose order, uneven filling of the orbitals or slight distortion can give a site a gradient or an asymmetry that the structure's symmetry forbids. Where it makes a site's atoms differ, the largest is given. An NQR line leaves out the hyperfine field of that order, which would split it.", "The remaining notes are on the crystal's structure and ground state.", "Without a U, r²SCAN can turn an insulating oxide or halide with moments into a metal.", "r²SCAN can give a metal moments that are too large, or that the real one lacks, and can choose the wrong order."], "caution": "Some of these results are doubtful; see the notes after them.", "structure": {"cell": {"a": 9.25, "b": 5.403, "c": 5.397, "beta": 125.86}, "sites": [["Na", "4i", 0.2497, 0, 0.7623], ["Ni", "2a", 0, 0, 0], ["I", "2d", 0, 0.5, 0.5], ["O", "4i", 0.2586, 0, 0.3515], ["O", "8j", 0.0493, 0.2569, 0.7872]], "relaxed_in": "r²SCAN", "starting_structure": "a calculated one from the Alexandria database"}, "values": {"sites": {"Na": {"Vzz_1e21_V_per_m2": -0.9, "asymmetry": 0.19, "isotope": "23Na", "quadrupole_coupling_size_MHz": 2.27, "highest_NQR_line_MHz": 1.14}, "Ni": {"Vzz_1e21_V_per_m2": 2.97, "asymmetry": 0.17, "isotope": "61Ni", "quadrupole_coupling_size_MHz": 11.7, "highest_NQR_line_MHz": 5.85}, "I": {"Vzz_1e21_V_per_m2": 0.74, "asymmetry": 0.44, "Vzz_axis": "at 45° to its shortest bond (to O)", "isotope": "127I", "quadrupole_coupling_size_MHz": 12.4, "highest_NQR_line_MHz": 3.59}, "O1": {"Vzz_1e21_V_per_m2": 14.5, "asymmetry": 0.18, "isotope": "17O", "quadrupole_coupling_size_MHz": 8.95, "highest_NQR_line_MHz": 2.67}, "O2": {"Vzz_1e21_V_per_m2": 14.7, "asymmetry": 0.04, "isotope": "17O", "quadrupole_coupling_size_MHz": 9.09, "highest_NQR_line_MHz": 2.73}}}, "ground_state": {"method": "r²SCAN", "program": "our DFT code", "energy_above_hull_meV_per_atom": 141, "magnetic_order": "ferromagnetic"}, "notes_on_the_results": {"notes": ["By Löwdin's projections, I's p orbital along the axis of Vzz holds 0.82 electrons, and the two across it 0.83 each on average. These counts move charge from anions to cations, so they compare only between sites with like neighbours, and to about 0.03 electron. In our tests an imbalance of under 0.2 electron followed the gradient poorly.", "At Na, Ni, O1 and O2, a coarser mesh of k-points may change the gradient by up to a quarter, or by 0.04 × 10²¹ V/m² where it is small.", "The remaining notes are on the crystal's structure and ground state.", "The crystal lies 141 meV per atom above another structure of this formula, one from our own calculations in space group C2/c."]}, "run_times": {"this_property": ["Our DFT code, r²SCAN single point with electric field gradients, 2 runs (10 atoms, spin-polarised): 1.8 min (12×12×12 k-mesh) and 3.9 min (15×15×15 k-mesh) on 16 vCPUs (Intel Xeon).", "Our DFT code, r²SCAN single point (10 atoms, 960 k-points, spin-polarised): 80 s on 16 vCPUs (Intel Xeon).", "Together these used 1.9 vCPU-hours."]}}